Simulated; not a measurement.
{"formula": "V2RhIr9", "space_group": "P4/mmm", "property": "band gap", "method": {"name": "HSE06, without phonons or spin–orbit coupling", "program": "dft", "known_error": "In our tests HSE06 closed several narrow gaps, of up to 0.3 eV, and an optical one of 0.75 eV. A zero can also be false where the real crystal has a lower symmetry."}, "values": {"band_gap_eV": 0.0, "band_gap_with_spin_orbit_eV": null}, "structure": {"cell": {"a": 3.818, "c": 11.455}, "sites": [["V", "2g", 0, 0, 0.3316], ["Rh", "1a", 0, 0, 0], ["Ir", "1c", 0.5, 0.5, 0], ["Ir", "2e", 0, 0.5, 0.5], ["Ir", "2h", 0.5, 0.5, 0.3349], ["Ir", "4i", 0, 0.5, 0.1705]], "relaxed_in": "r²SCAN", "starting_structure": "a calculated one from the Alexandria database"}, "ground_state": {"method": "r²SCAN", "program": "dft", "energy_above_hull_meV_per_atom": 25, "band_gap_eV": 0.0, "band_gap_with_spin_orbit_eV": 0.0, "magnetic_order": "none"}, "notes_on_the_results": {"notes": ["HSE06 with spin–orbit coupling wasn't run, since so plain a metal would have no gap with it either."]}, "run_times": {"this_property": ["HSE06 single point with band energies (12 atoms, 147 k-points, bands at 9 k-points): 35 s on 16 vCPUs (AMD EPYC)."]}}